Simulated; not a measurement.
{"formula": "CaZn2F6", "space_group": "P-31m", "property": "surface energy and band edges", "of": {"face": "(1 0 -1 0)", "termination": "half a plane of CaF2, with Zn at 1.52 Å beneath it as cut"}, "method": {"name": "r²SCAN on a slab, with HSE06 for the band edges that are marked so", "program": "dft", "known_error": "In our tests on ten faces, ionisation energies were on average 0.4 eV off in HSE06 and 0.8 in r²SCAN, and up to 1.1 and 1.7 too low (MgO), and seven faces' affinities 0.3 and 0.4 eV off on average, and up to 0.9 and 1.2; the surface energy is untested."}, "notes": ["The band edges are the crystal's own, and leave out the face's states in the gap.", "The cut leaves half of one plane on each side, and a face that ends in a whole plane can have very different values.", "The cut breaks 7.8 Ca–F (2.28 Å) and 7.8 Zn–F (2.03 Å) bonds per nm², for the two new faces together.", "The slab is bare and stoichiometric. A learned potential (PET-OMat) chose its cut and starting positions, from which r²SCAN relaxed it, with its middle held. A reconstruction may have been missed.", "The remaining notes are on the crystal's structure and ground state.", "The gap of a halide in r²SCAN is typically 25 to 35% too narrow, by our tests."], "values": {"surface_energy_J_per_m2": 0.8, "ionisation_energy_eV": 8.11, "electron_affinity_eV": 2.62, "ionisation_energy_hse06_eV": 9.46, "electron_affinity_hse06_eV": 2.2, "gap_at_face_eV": 5.18, "filled_surface_states_above_valence_top_eV": 0.3, "tensile_surface_stress_averaged_over_directions_N_per_m": -0.3, "outer_atoms_move_out_from_slab_middle_A": {"F": -0.05, "Ca": -0.58}}, "structure": {"cell": {"a": 5.25, "c": 4.883}, "sites": [["Ca", "1a", 0, 0, 0], ["Zn", "2d", "1/3", "2/3", 0.5], ["F", "6k", 0.3516, 0, 0.2746]], "relaxed_in": "r²SCAN", "starting_structure": "a calculated one from the Alexandria database", "slab": {"atoms": 90, "thickness_A": 22.7, "surface_cell": {"a": 5.25, "b": 9.77, "gamma": 90.0}}}, "ground_state": {"method": "r²SCAN", "program": "dft", "energy_above_hull_meV_per_atom": 17, "magnetic_order": "none"}, "notes_on_the_results": {"notes": ["Another cut of this face gives 0.74 J/m²."]}, "run_times": {"this_property": ["The learned potential PET-OMat, first guess at the structure, which DFT may not use (9 atoms): 6 s on 4 vCPUs (AMD EPYC).", "The learned potential PET-OMat, screening and relaxations of candidate slabs, 3 runs (at most 128 atoms): from 81 s (1 face) to 10 min (12 faces) on 16 vCPUs (AMD EPYC), summing to 13 min.", "r²SCAN relaxation in a fixed cell, 2 runs (36 atoms, cell with vacuum): 57 s (12 k-points, 6 steps) and 74 s (8 k-points, 5 steps) on 4 vCPUs (Intel Xeon).", "r²SCAN relaxation in a fixed cell, 6 runs (cell with vacuum): from 11 s (27 atoms, 16 k-points, 4 steps) to 29 s (90 atoms, 8 k-points, 4 steps) on 16 vCPUs (AMD EPYC), summing to 2.2 min.", "r²SCAN single point, 10 runs: from 9 s (9 atoms, 96 k-points) to 37 s (36 atoms, 15 k-points, cell with vacuum) on 4 vCPUs, summing to 3.2 min.", "r²SCAN single point, 6 runs (cell with vacuum): from 10 s (54 atoms, 6 k-points) to 28 s (90 atoms, 12 k-points) on 16 vCPUs (AMD EPYC), summing to 1.7 min.", "r²SCAN single point with band energies, 4 runs (cell with vacuum): from 40 s (54 atoms, 15 k-points, bands at 18 k-points) to 78 s (90 atoms, 12 k-points, bands at 22 k-points) on 16 vCPUs, summing to 3.7 min.", "r²SCAN single point with band energies, 2 runs (9 atoms, bands at 1 k-point): 5 s (4×4×4 k-mesh) and 5 s (80 k-points) on 4 vCPUs (AMD EPYC).", "HSE06 single point with band energies (9 atoms, 4×4×4 k-mesh, bands at 1 k-point): 12 s on 16 vCPUs (AMD EPYC).", "HSE06 single point, 4 runs (cell with vacuum): from 13 s (27 atoms, 9 k-points) to 66 s (54 atoms, 6 k-points) on 16 vCPUs, summing to 2.7 min.", "Together these used 6.6 vCPU-hours.", "These runs were for 4 cuts of its faces together."]}}